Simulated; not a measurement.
{"formula": "AgCr2Te4", "space_group": "Fd-3m", "property": "surface energy and work function", "of": {"face": "(1 1 0)", "terminations": ["Te, with Cr at 0.19 Å beneath it as cut", "AgCrTe2, with Te at 1.83 Å beneath it as cut"]}, "method": {"name": "r²SCAN+rVV10 on a slab", "program": "dft", "known_error": "In our r²SCAN tests on four faces of Fe and Ni, work functions were 0.25 to 1.0 eV too low, and Fe's mean surface energy matched measurement; other magnets' are untested."}, "notes": ["The slab was started in the crystal's magnetic order, and no other was tried at the face.", "The surface stress is rough: in our test on one face of a metal, it went from 0.8 to 1.9 N/m with the mesh and the thickness.", "The moments are sizes, for each element's outermost atoms, however deep those lie. Each is within a sphere whose radius is about 0.4 of its atom's shortest bond, so a change in that bond at the face changes the value by that alone.", "The cut breaks 8.7 Cr–Te (2.73 Å) and 2.2 Ag–Te (2.71 Å) bonds per nm², for the two new faces together.", "The slab's two sides differ, so its energy and stress are their means, and any pair of numbers is in the order of the terminations.", "The slab is bare and stoichiometric. A learned potential (PET-OMat) chose its cut and starting positions, from which r²SCAN+rVV10 relaxed it, with its middle held. A reconstruction may have been missed, and no other thickness was tried.", "The values leave out spin–orbit coupling.", "The remaining notes are on the crystal's structure and ground state.", "r²SCAN+rVV10 can give a metal moments that are too large, or that the real one lacks, and can choose the wrong order."], "caution": "Some of these results are doubtful; see the notes after them.", "structure": {"origin_choice": 2, "cell": {"a": 11.422}, "sites": [["Ag", "8a", 0.125, 0.125, 0.125], ["Cr", "16d", 0.5, 0.5, 0.5], ["Te", "32e", 0.2618, 0.2618, 0.2618]], "relaxed_in": "r²SCAN+rVV10", "starting_structure": "a measured one from the Crystallography Open Database", "slab": {"atoms": 42, "thickness_A": 12.1, "surface_cell": {"a": 8.08, "b": 11.42, "gamma": 90.0}}}, "values": {"mean_surface_energy_J_per_m2": 0.79, "work_function_eV": [5.51, 5.26], "mean_tensile_surface_stress_averaged_over_directions_N_per_m": 0.7, "outer_atoms_move_out_from_slab_middle_A": [{"Te": 0.31}, {"Ag": -1.32, "Cr": -0.26, "Te": 0.17}], "moment_within_spheres_of_topmost_atoms_μB": [{"Cr": 2.96}, {"Cr": 3.34}], "their_moment_within_spheres_in_the_crystal_μB": [{"Cr": 3.11}, {"Cr": 3.11}]}, "ground_state": {"method": "r²SCAN+rVV10", "program": "dft", "energy_above_hull_meV_per_atom": 0, "magnetic_order": "ferromagnetic"}, "notes_on_the_results": {"notes": ["Relaxing moves Ag atoms by up to 1.8 Å, so the values are of a face that has rearranged, and may no longer end as it was cut.", "Another cut of this face gives 0.76 J/m², as the mean of its two sides.", "Another cut of this face gives 0.79 J/m².", "The remaining notes are on the crystal's structure and ground state.", "Spin–orbit coupling takes the ground state's density of states at the Fermi level from 0.37 to 0.29 per eV per atom."]}, "run_times": {"this_property": ["The learned potential PET-OMat, first guess at the structure, which DFT may not use (14 atoms): 11 s on 4 vCPUs (AMD EPYC).", "The learned potential PET-OMat, screening and relaxations of candidate slabs, 4 runs (at most 96 atoms): from 80 s (1 face) to 4.9 min (8 faces) on 16 vCPUs, summing to 9.3 min.", "r²SCAN+rVV10 relaxation in a fixed cell, 6 runs (spin-polarised, cell with vacuum): from 67 s (28 atoms, 25 k-points, 4 steps) to 11 min (42 atoms, 20 k-points, 14 steps) on 16 vCPUs (AMD EPYC), summing to 30 min.", "r²SCAN+rVV10 relaxation in a fixed cell (84 atoms, 12 k-points, spin-polarised, cell with vacuum, 13 steps): 13 min on 32 vCPUs (AMD EPYC).", "r²SCAN+rVV10 single point, 13 runs (spin-polarised): from 59 s (14 atoms, 490 k-points) to 13 min (84 atoms, 20 k-points, cell with vacuum) on 16 vCPUs (AMD EPYC), summing to 40 min.", "Together these used 28 vCPU-hours.", "These runs were for 7 cuts of its faces together."]}}